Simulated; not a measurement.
{"material": "amorphous Pr₀.₆Al₀.₄O₁.₅ on Si", "family": "amorphous insulators on silicon, germanium and other cubic channels", "design": {"channel": "Si", "host": "Pr", "guest": "Al", "share": 0.4, "nitrogen": 0}, "what": "one periodic stack of amorphous Pr₀.₆Al₀.₄O₁.₅ and Si(001), with two interfaces", "formula": "Al18Pr28O85Si88", "method": "A stack is periodic, with two abrupt interfaces on Si(001), and has no native oxide, interlayer, hydrogen or fixed charge. The insulator has just enough extra anions to take the electrons of the faces' cut bonds. The insulator was melted and quenched between the faces by the learned potential PET-MAD, with every mass set to 25 u, under restraints that keep the channel whole, its back bonds free of anions, the anions apart and the film unpolarised. Then r²SCAN relaxed it for up to about eight steps at one k-point, with the channel's inner planes held, and lined up the two sides by the potentials at their atoms. The insulator's edges are medians over 6 cells of the glass alone, which PET-MAD quenched and r²SCAN relaxed. They are from PBE0 with 1/ε∞ of exact exchange, in one snapshot of PET-MAD's zero-point and 300 K vibrations. The channel's edges are HSE06's at r²SCAN's lattice, with the valence edge raised as spin–orbit coupling raises r²SCAN's. The code is our DFT code, but for the channel's lattice and spin–orbit shift and the glass's ε∞, which are VASP's.", "check_against_measurements": {"summary": "This method failed its check, against internal photoemission from one group on 12 channels and photoemission from seven groups on silicon. Between channels, a change in the insulator's conduction edge over the channel's valence edge was 0.68 eV off (root mean square), where 0.5 was allowed and predicting no change gives 0.70. A change of insulator was 0.69 eV off for electrons, against 0.64, and 0.87 for holes, against 0.92. Without silica, both were about twice as far off as predicting no change. Against internal photoemission, the conduction edges of insulators other than silica lay 0.5 eV too low on silicon, on average, and 0.5 eV too high on germanium. Barriers for holes were 0.7 eV too high on average, and Al₂O₃'s and HfO₂'s on silicon 0.9 to 2.3 eV too high. Nine of the alloy channels weren't compared, SiGe among them. The channel's gap, which the barrier for electrons subtracts, is unchecked, as are the density, the permittivity and the bonds.", "properties": {}}, "known_limit": "Where our DFT code holds a lanthanide's 4f shell in the core, it uses pslibrary's PAW files with an added f projector. That projector was set by agreement with VASP, so a repeat in VASP isn't wholly independent.", "caveats": ["The potential feels no long-range field, and it sets where the ions near the interface end up, and so the interface's dipole. Melting eight pairs again in r²SCAN moved their mean barriers by up to 0.7 eV, and the standard errors leave that out.", "A stack has a gap if r²SCAN gives it over 0.3 eV at its one k-point. The others are averaged in, and the mean is unsound if they are the majority.", "The learned potential treated Pr as La. DFT has Pr with its 4f shell in the core, so the edges leave out any 4f levels.", "By our own rule, a cell is partly crystallised if its cations' strongest Bragg peak is over half a perfect crystal's. Glassy ones have 0.15 to 0.4 of it, and some lie between.", "The hybrid's gaps of these glasses can miss those of real films by about 2 eV either way. Silica's is 9.9 eV against a measured 8.9 (Afanas'ev and Stesmans, 2000)."], "this_stack": {"electron_barrier_ev": 1.577, "hole_barrier_ev": 3.059, "r2scan_gap_at_one_k_point_ev": 1.108}, "mean_of_all_stacks": {"electron_barrier_ev": 1.783, "hole_barrier_ev": 2.85, "percent_with_a_gap": 100.0}, "partly_crystallised": false, "strongest_bragg_peak_of_the_cations": 0.227, "mean_atom_of_the_channel_faces": {"bonds_to_insulator_anions": 2.0, "bonds_to_insulator_cations": 0.0, "bonds_along_the_face": 0.0, "share_with_under_four_bonds": 0.0}, "largest_force_left_ev_angstrom": 0.317, "quench_ps": 13.8, "structure_from_learned_potential": {"lattice_angstrom": [[10.88, 0.0, 0.0], [0.0, 10.88, 0.0], [0.0, 0.0, 32.229]], "sites_fractional": [["Si", 0.9703, 0.988, 0.4185], ["Si", 0.2733, 0.2667, 0.4246], ["Si", 0.9747, 0.4808, 0.4242], ["Si", 0.2729, 0.7602, 0.4192], ["Si", 0.4769, 0.9721, 0.4194], ["Si", 0.7658, 0.2774, 0.4259], ["Si", 0.4694, 0.4886, 0.4273], ["Si", 0.7713, 0.7687, 0.4232], ["Si", 0.1229, 0.3721, 0.3836], ["Si", 0.377, 0.1268, 0.3807], ["Si", 0.1244, 0.8765, 0.3816], ["Si", 0.3733, 0.6177, 0.3779], ["Si", 0.62, 0.3826, 0.3848], ["Si", 0.865, 0.1331, 0.3797], ["Si", 0.6237, 0.8678, 0.3796], ["Si", 0.8723, 0.622, 0.3809], ["Si", 0.0008, 0.2499, 0.3386], ["Si", 0.2495, 0.0018, 0.3385], ["Si", 0.0003, 0.748, 0.3389], ["Si", 0.2428, 0.4957, 0.3379], ["Si", 0.5043, 0.2519, 0.3393], ["Si", 0.7457, 0.0003, 0.3379], ["Si", 0.4995, 0.7455, 0.337], ["Si", 0.7452, 0.5002, 0.3389], ["Si", 0.125, 0.125, 0.2954], ["Si", 0.375, 0.375, 0.2954], ["Si", 0.125, 0.625, 0.2954], ["Si", 0.375, 0.875, 0.2954], ["Si", 0.625, 0.125, 0.2954], ["Si", 0.875, 0.375, 0.2954], ["Si", 0.625, 0.625, 0.2954], ["Si", 0.875, 0.875, 0.2954], ["Si", 0.0, 0.0, 0.2532], ["Si", 0.25, 0.25, 0.2532], ["Si", 0.0, 0.5, 0.2532], ["Si", 0.25, 0.75, 0.2532], ["Si", 0.5, 0.0, 0.2532], ["Si", 0.75, 0.25, 0.2532], ["Si", 0.5, 0.5, 0.2532], ["Si", 0.75, 0.75, 0.2532], ["Si", 0.125, 0.375, 0.211], ["Si", 0.375, 0.125, 0.211], ["Si", 0.125, 0.875, 0.211], ["Si", 0.375, 0.625, 0.211], ["Si", 0.625, 0.375, 0.211], ["Si", 0.875, 0.125, 0.211], ["Si", 0.625, 0.875, 0.211], ["Si", 0.875, 0.625, 0.211], ["Si", 0.0, 0.25, 0.1688], ["Si", 0.25, 0.0, 0.1688], ["Si", 0.0, 0.75, 0.1688], ["Si", 0.25, 0.5, 0.1688], ["Si", 0.5, 0.25, 0.1688], ["Si", 0.75, 0.0, 0.1688], ["Si", 0.5, 0.75, 0.1688], ["Si", 0.75, 0.5, 0.1688], ["Si", 0.125, 0.125, 0.1266], ["Si", 0.375, 0.375, 0.1266], ["Si", 0.125, 0.625, 0.1266], ["Si", 0.375, 0.875, 0.1266], ["Si", 0.625, 0.125, 0.1266], ["Si", 0.875, 0.375, 0.1266], ["Si", 0.625, 0.625, 0.1266], ["Si", 0.875, 0.875, 0.1266], ["Si", 0.0068, 0.9944, 0.0857], ["Si", 0.2479, 0.2513, 0.0852], ["Si", 0.0006, 0.4996, 0.0843], ["Si", 0.2524, 0.7495, 0.0825], ["Si", 0.5017, 0.9984, 0.0837], ["Si", 0.7516, 0.2481, 0.0845], ["Si", 0.5001, 0.5002, 0.0835], ["Si", 0.7493, 0.7521, 0.0865], ["Si", 0.1222, 0.3732, 0.0417], ["Si", 0.3738, 0.126, 0.044], ["Si", 0.1298, 0.8765, 0.0401], ["Si", 0.3794, 0.6277, 0.0392], ["Si", 0.6297, 0.374, 0.0419], ["Si", 0.8845, 0.1218, 0.0457], ["Si", 0.6319, 0.8747, 0.0422], ["Si", 0.8781, 0.6333, 0.0457], ["Si", 0.0194, 0.2234, 0.0007], ["Si", 0.2376, 0.023, 0.9995], ["Si", 0.981, 0.77, 0.0011], ["Si", 0.2659, 0.4793, 0.0017], ["Si", 0.4785, 0.2675, 0.0027], ["Si", 0.7823, 0.9822, 0.0036], ["Si", 0.5362, 0.7278, 0.9993], ["Si", 0.745, 0.522, 0.0046], ["O", 0.9616, 0.9852, 0.839], ["O", 0.7487, 0.9158, 0.7578], ["O", 0.9491, 0.2482, 0.9573], ["Pr", 0.1658, 0.9011, 0.5078], ["Pr", 0.3731, 0.5287, 0.7029], ["Al", 0.7839, 0.1253, 0.8301], ["Pr", 0.0034, 0.0909, 0.9067], ["O", 0.2044, 0.4803, 0.5271], ["O", 0.6609, 0.3776, 0.7576], ["O", 0.9224, 0.1594, 0.54], ["Pr", 0.1129, 0.2947, 0.6561], ["Al", 0.1469, 0.6381, 0.9303], ["O", 0.0247, 0.0905, 0.6188], ["Al", 0.5698, 0.927, 0.6544], ["O", 0.3723, 0.3762, 0.4415], ["O", 0.5125, 0.782, 0.9535], ["O", 0.3634, 0.4748, 0.7796], ["Pr", 0.8724, 0.7052, 0.535], ["Al", 0.4306, 0.3525, 0.624], ["O", 0.7744, 0.486, 0.6056], ["O", 0.6989, 0.159, 0.7155], ["O", 0.1578, 0.9298, 0.8888], ["O", 0.2115, 0.0242, 0.8117], ["O", 0.2743, 0.7328, 0.923], ["O", 0.2971, 0.6683, 0.8359], ["Pr", 0.0628, 0.6866, 0.7416], ["O", 0.4644, 0.1568, 0.7506], ["O", 0.3869, 0.1866, 0.8495], ["O", 0.7979, 0.4574, 0.8347], ["O", 0.3709, 0.372, 0.9906], ["O", 0.7332, 0.0215, 0.517], ["O", 0.1881, 0.4271, 0.7197], ["Al", 0.1493, 0.6008, 0.4957], ["O", 0.502, 0.5679, 0.4678], ["Al", 0.4021, 0.6264, 0.7969], ["Al", 0.6137, 0.1107, 0.4947], ["O", 0.6502, 0.4361, 0.9005], ["O", 0.18, 0.2686, 0.7928], ["Pr", 0.3687, 0.0194, 0.5924], ["Pr", 0.594, 0.6021, 0.6128], ["O", 0.3833, 0.5137, 0.6275], ["O", 0.4437, 0.3087, 0.6778], ["Pr", 0.3183, 0.2784, 0.5262], ["Pr", 0.4832, 0.0292, 0.8175], ["O", 0.0277, 0.6991, 0.9603], ["Al", 0.1405, 0.6315, 0.8365], ["O", 0.8846, 0.1921, 0.7921], ["O", 0.0, 0.0458, 0.464], ["O", 0.1546, 0.2084, 0.8803], ["Pr", 0.4534, 0.6407, 0.8931], ["Pr", 0.7857, 0.0047, 0.5917], ["Al", 0.6149, 0.2229, 0.7558], ["O", 0.6366, 0.185, 0.8097], ["O", 0.3727, 0.8674, 0.4356], ["O", 0.237, 0.7038, 0.4649], ["O", 0.3045, 0.9824, 0.9573], ["Pr", 0.6403, 0.9115, 0.9122], ["O", 0.5144, 0.7776, 0.6655], ["O", 0.5381, 0.0007, 0.4643], ["O", 0.6481, 0.6962, 0.5513], ["Pr", 0.8349, 0.5566, 0.8958], ["Pr", 0.3232, 0.8591, 0.7016], ["O", 0.409, 0.7118, 0.7509], ["O", 0.8987, 0.7783, 0.6056], ["Pr", 0.7271, 0.2752, 0.9394], ["O", 0.5142, 0.2211, 0.9562], ["O", 0.931, 0.3804, 0.6791], ["O", 0.8166, 0.4689, 0.9647], ["Pr", 0.2478, 0.683, 0.6017], ["O", 0.9191, 0.7311, 0.6926], ["Al", 0.394, 0.1653, 0.7002], ["O", 0.7307, 0.7307, 0.4697], ["Pr", 0.9211, 0.5806, 0.6403], ["Pr", 0.021, 0.9084, 0.6569], ["Al", 0.212, 0.4151, 0.7739], ["O", 0.7334, 0.0477, 0.9614], ["O", 0.3364, 0.2422, 0.6018], ["O", 0.0297, 0.5554, 0.4634], ["O", 0.3453, 0.8356, 0.5478], ["O", 0.5065, 0.179, 0.5272], ["O", 0.8725, 0.3776, 0.4407], ["Pr", 0.5768, 0.4029, 0.8328], ["Pr", 0.872, 0.4079, 0.7755], ["O", 0.1062, 0.5232, 0.7965], ["Pr", 0.8264, 0.8192, 0.8188], ["O", 0.1293, 0.1245, 0.9841], ["O", 0.9545, 0.9109, 0.5314], ["O", 0.7483, 0.7479, 0.8855], ["O", 0.2305, 0.1471, 0.7007], ["Al", 0.7768, 0.019, 0.7159], ["O", 0.1094, 0.5206, 0.6117], ["O", 0.5782, 0.9603, 0.6016], ["O", 0.8146, 0.1752, 0.8818], ["O", 0.0729, 0.5945, 0.8841], ["O", 0.2361, 0.8828, 0.6322], ["O", 0.2141, 0.5076, 0.9552], ["O", 0.6795, 0.5555, 0.6782], ["O", 0.6357, 0.6167, 0.9895], ["O", 0.5731, 0.379, 0.6024], ["Al", 0.2311, 0.1765, 0.8334], ["O", 0.2327, 0.1995, 0.4667], ["O", 0.1941, 0.0785, 0.5477], ["O", 0.7076, 0.222, 0.4686], ["O", 0.3977, 0.4452, 0.8809], ["O", 0.9312, 0.0479, 0.7043], ["O", 0.1058, 0.7063, 0.535], ["O", 0.8749, 0.8767, 0.431], ["Al", 0.2987, 0.8902, 0.9124], ["O", 0.1236, 0.8891, 0.728], ["Pr", 0.7132, 0.723, 0.7185], ["Al", 0.0798, 0.4512, 0.5626], ["Al", 0.0591, 0.1471, 0.5692], ["Pr", 0.7684, 0.337, 0.5552], ["O", 0.692, 0.9826, 0.8441], ["Al", 0.1113, 0.9171, 0.8373], ["Pr", 0.5311, 0.7594, 0.4995], ["O", 0.7217, 0.932, 0.6726], ["O", 0.2259, 0.6752, 0.6823], ["O", 0.8547, 0.6516, 0.7702], ["O", 0.9344, 0.492, 0.5455], ["O", 0.0713, 0.771, 0.8169], ["O", 0.8817, 0.8776, 0.9853], ["O", 0.1003, 0.2996, 0.5777], ["Al", 0.8927, 0.0383, 0.5053], ["Pr", 0.3276, 0.2954, 0.9153], ["O", 0.4518, 0.031, 0.6723], ["Pr", 0.7167, 0.3308, 0.665], ["Pr", 0.071, 0.0964, 0.7541], ["O", 0.7674, 0.2058, 0.6095], ["O", 0.4367, 0.9079, 0.8818], ["O", 0.5391, 0.6173, 0.8257]]}, "structure_after_r2scan": {"lattice_angstrom": [[10.88, 0.0, 0.0], [0.0, 10.88, 0.0], [0.0, 0.0, 32.229]], "sites_fractional": [["Si", 0.9724, 0.9864, 0.4173], ["Si", 0.275, 0.2673, 0.4223], ["Si", 0.9774, 0.4789, 0.4224], ["Si", 0.272, 0.764, 0.4185], ["Si", 0.4818, 0.9713, 0.4185], ["Si", 0.7638, 0.2799, 0.4255], ["Si", 0.4691, 0.4917, 0.4266], ["Si", 0.7737, 0.7663, 0.4236], ["Si", 0.1237, 0.3705, 0.3821], ["Si", 0.3809, 0.1271, 0.3802], ["Si", 0.1254, 0.878, 0.3804], ["Si", 0.3711, 0.6192, 0.3777], ["Si", 0.6201, 0.3854, 0.3843], ["Si", 0.8644, 0.133, 0.3801], ["Si", 0.6256, 0.8647, 0.3792], ["Si", 0.8738, 0.6217, 0.3806], ["Si", 0.9995, 0.2489, 0.3381], ["Si", 0.2517, 0.003, 0.338], ["Si", 0.0005, 0.748, 0.3383], ["Si", 0.2429, 0.4958, 0.3373], ["Si", 0.5058, 0.2534, 0.3387], ["Si", 0.7462, 0.9996, 0.3378], ["Si", 0.499, 0.7452, 0.3367], ["Si", 0.7464, 0.5009, 0.3383], ["Si", 0.125, 0.125, 0.2954], ["Si", 0.375, 0.375, 0.2954], ["Si", 0.125, 0.625, 0.2954], ["Si", 0.375, 0.875, 0.2954], ["Si", 0.625, 0.125, 0.2954], ["Si", 0.875, 0.375, 0.2954], ["Si", 0.625, 0.625, 0.2954], ["Si", 0.875, 0.875, 0.2954], ["Si", 0.0, 0.0, 0.2532], ["Si", 0.25, 0.25, 0.2532], ["Si", 0.0, 0.5, 0.2532], ["Si", 0.25, 0.75, 0.2532], ["Si", 0.5, 0.0, 0.2532], ["Si", 0.75, 0.25, 0.2532], ["Si", 0.5, 0.5, 0.2532], ["Si", 0.75, 0.75, 0.2532], ["Si", 0.125, 0.375, 0.211], ["Si", 0.375, 0.125, 0.211], ["Si", 0.125, 0.875, 0.211], ["Si", 0.375, 0.625, 0.211], ["Si", 0.625, 0.375, 0.211], ["Si", 0.875, 0.125, 0.211], ["Si", 0.625, 0.875, 0.211], ["Si", 0.875, 0.625, 0.211], ["Si", 0.0, 0.25, 0.1688], ["Si", 0.25, 0.0, 0.1688], ["Si", 0.0, 0.75, 0.1688], ["Si", 0.25, 0.5, 0.1688], ["Si", 0.5, 0.25, 0.1688], ["Si", 0.75, 0.0, 0.1688], ["Si", 0.5, 0.75, 0.1688], ["Si", 0.75, 0.5, 0.1688], ["Si", 0.125, 0.125, 0.1266], ["Si", 0.375, 0.375, 0.1266], ["Si", 0.125, 0.625, 0.1266], ["Si", 0.375, 0.875, 0.1266], ["Si", 0.625, 0.125, 0.1266], ["Si", 0.875, 0.375, 0.1266], ["Si", 0.625, 0.625, 0.1266], ["Si", 0.875, 0.875, 0.1266], ["Si", 0.0052, 0.9962, 0.0855], ["Si", 0.2483, 0.2516, 0.0845], ["Si", 0.0011, 0.4991, 0.084], ["Si", 0.2535, 0.7493, 0.0822], ["Si", 0.5017, 0.9984, 0.0831], ["Si", 0.7517, 0.2481, 0.084], ["Si", 0.5002, 0.5011, 0.0828], ["Si", 0.7492, 0.7523, 0.0855], ["Si", 0.1221, 0.3734, 0.0402], ["Si", 0.3749, 0.1272, 0.0428], ["Si", 0.1301, 0.8786, 0.0406], ["Si", 0.3815, 0.6302, 0.0372], ["Si", 0.6308, 0.3746, 0.0411], ["Si", 0.8828, 0.1221, 0.0443], ["Si", 0.6312, 0.8761, 0.0403], ["Si", 0.8785, 0.6315, 0.0447], ["Si", 0.0191, 0.2221, 0.9993], ["Si", 0.2368, 0.0245, 0.999], ["Si", 0.9823, 0.7717, 0.0017], ["Si", 0.2675, 0.4804, 0.0004], ["Si", 0.4806, 0.2689, 0.0011], ["Si", 0.7824, 0.9826, 0.001], ["Si", 0.5405, 0.7288, 0.9958], ["Si", 0.7465, 0.5208, 0.0025], ["O", 0.9827, 0.0041, 0.8327], ["O", 0.7935, 0.9403, 0.7542], ["O", 0.9481, 0.2481, 0.956], ["Pr", 0.1664, 0.9019, 0.5079], ["Pr", 0.3458, 0.5331, 0.6981], ["Al", 0.7883, 0.1423, 0.8256], ["Pr", 0.014, 0.1089, 0.9023], ["O", 0.2156, 0.4848, 0.5266], ["O", 0.6637, 0.3875, 0.7504], ["O", 0.9328, 0.1671, 0.5365], ["Pr", 0.0656, 0.2629, 0.6547], ["Al", 0.1512, 0.6432, 0.9299], ["O", 0.0271, 0.0835, 0.613], ["Al", 0.5869, 0.9533, 0.6552], ["O", 0.3732, 0.3771, 0.4401], ["O", 0.5228, 0.7809, 0.9489], ["O", 0.3611, 0.4769, 0.7764], ["Pr", 0.8704, 0.7013, 0.5407], ["Al", 0.4443, 0.3693, 0.6209], ["O", 0.7918, 0.5449, 0.591], ["O", 0.7014, 0.169, 0.7118], ["O", 0.1635, 0.9436, 0.8881], ["O", 0.2328, 0.0367, 0.8118], ["O", 0.2767, 0.7386, 0.9196], ["O", 0.2959, 0.6771, 0.833], ["Pr", 0.082, 0.6964, 0.7415], ["O", 0.4668, 0.1661, 0.7478], ["O", 0.3983, 0.2099, 0.8476], ["O", 0.7954, 0.4731, 0.83], ["O", 0.3709, 0.3716, 0.9887], ["O", 0.7393, 0.0338, 0.5182], ["O", 0.1617, 0.4664, 0.7229], ["Al", 0.1499, 0.6015, 0.495], ["O", 0.5015, 0.5704, 0.4673], ["Al", 0.3936, 0.6311, 0.7921], ["Al", 0.6154, 0.1105, 0.4945], ["O", 0.6541, 0.4357, 0.896], ["O", 0.1825, 0.2759, 0.79], ["Pr", 0.3911, 0.0323, 0.5872], ["Pr", 0.6045, 0.6251, 0.6133], ["O", 0.3959, 0.5322, 0.6233], ["O", 0.4456, 0.3262, 0.6756], ["Pr", 0.3183, 0.2797, 0.5231], ["Pr", 0.4859, 0.0469, 0.8166], ["O", 0.0373, 0.7033, 0.9617], ["Al", 0.1391, 0.6423, 0.8372], ["O", 0.8882, 0.2061, 0.7866], ["O", 0.0063, 0.04, 0.4632], ["O", 0.1677, 0.2273, 0.8787], ["Pr", 0.4556, 0.66, 0.8863], ["Pr", 0.8078, 0.018, 0.5913], ["Al", 0.6175, 0.2329, 0.7523], ["O", 0.6408, 0.2016, 0.8064], ["O", 0.3756, 0.8687, 0.4344], ["O", 0.2323, 0.7116, 0.4642], ["O", 0.3087, 0.9802, 0.9582], ["Pr", 0.6472, 0.9177, 0.9075], ["O", 0.5407, 0.8014, 0.6687], ["O", 0.5503, 0.995, 0.4627], ["O", 0.648, 0.7269, 0.5529], ["Pr", 0.8326, 0.5615, 0.8927], ["Pr", 0.3331, 0.8676, 0.6953], ["O", 0.3688, 0.7089, 0.745], ["O", 0.9145, 0.7936, 0.6075], ["Pr", 0.7308, 0.2775, 0.936], ["O", 0.519, 0.229, 0.9539], ["O", 0.9201, 0.3937, 0.6839], ["O", 0.8146, 0.4688, 0.9615], ["Pr", 0.2498, 0.6907, 0.5969], ["O", 0.9413, 0.7452, 0.6914], ["Al", 0.3924, 0.1816, 0.6975], ["O", 0.7371, 0.7284, 0.4704], ["Pr", 0.9305, 0.5893, 0.6429], ["Pr", 0.0429, 0.9088, 0.6557], ["Al", 0.2053, 0.4277, 0.7744], ["O", 0.736, 0.0466, 0.9578], ["O", 0.364, 0.254, 0.5957], ["O", 0.0395, 0.5526, 0.4601], ["O", 0.3555, 0.8386, 0.5438], ["O", 0.4965, 0.1629, 0.5257], ["O", 0.8734, 0.3778, 0.4391], ["Pr", 0.578, 0.4181, 0.8283], ["Pr", 0.8723, 0.4277, 0.7699], ["O", 0.1022, 0.5315, 0.7992], ["Pr", 0.8459, 0.8355, 0.8157], ["O", 0.1278, 0.1228, 0.9818], ["O", 0.9556, 0.916, 0.5324], ["O", 0.7555, 0.7558, 0.8802], ["O", 0.2274, 0.1714, 0.6983], ["Al", 0.8031, 0.0454, 0.7121], ["O", 0.1096, 0.5299, 0.6091], ["O", 0.5968, 0.9866, 0.6026], ["O", 0.8229, 0.1846, 0.8778], ["O", 0.07, 0.6048, 0.8844], ["O", 0.2502, 0.8961, 0.6275], ["O", 0.2195, 0.5097, 0.9531], ["O", 0.7172, 0.5765, 0.6732], ["O", 0.6387, 0.6164, 0.9871], ["O", 0.5965, 0.3982, 0.6054], ["Al", 0.2427, 0.1932, 0.8318], ["O", 0.2313, 0.1984, 0.4635], ["O", 0.2052, 0.0859, 0.5443], ["O", 0.7006, 0.2298, 0.4684], ["O", 0.4052, 0.464, 0.8762], ["O", 0.9545, 0.0873, 0.697], ["O", 0.1065, 0.7075, 0.5344], ["O", 0.8745, 0.8775, 0.4295], ["Al", 0.3024, 0.8976, 0.9117], ["O", 0.1387, 0.9037, 0.7273], ["Pr", 0.7411, 0.7506, 0.7138], ["Al", 0.0914, 0.4498, 0.5622], ["Al", 0.0691, 0.1494, 0.5652], ["Pr", 0.7884, 0.3521, 0.5555], ["O", 0.6985, 0.9953, 0.8396], ["Al", 0.1282, 0.9295, 0.8358], ["Pr", 0.5319, 0.7654, 0.4982], ["O", 0.7447, 0.9533, 0.6705], ["O", 0.2153, 0.6929, 0.6733], ["O", 0.8671, 0.6686, 0.7676], ["O", 0.9529, 0.4782, 0.538], ["O", 0.0782, 0.7842, 0.8164], ["O", 0.8814, 0.8757, 0.9846], ["O", 0.1113, 0.2985, 0.5792], ["Al", 0.8972, 0.0408, 0.5044], ["Pr", 0.3399, 0.3151, 0.9132], ["O", 0.4556, 0.0472, 0.6704], ["Pr", 0.7154, 0.3481, 0.6674], ["Pr", 0.0763, 0.1033, 0.7562], ["O", 0.8126, 0.2363, 0.6133], ["O", 0.4393, 0.9169, 0.8796], ["O", 0.5355, 0.6326, 0.8178]]}, "definitions": "The barrier for holes is the channel's valence edge less the insulator's, and that for electrons is the insulator's conduction edge less the channel's. By our own rule, the glass's valence edge passes over one filled level for every 20 anions, which in oxides usually puts it 0.2 to 0.7 eV under the highest, and with nitrogen can put it further. Its conduction edge passes over up to as many empty levels that are spread over fewer than ten atoms.", "run_times": ["r²SCAN and HSE06 on the channel's crystal in our DFT code (8 atoms): 26 s on 16 vCPUs (Intel Xeon).", "melt, quench and vibrations of the glass with PET-MAD, 6 runs (100 atoms): 1,958 to 5,308 s each on 4 vCPUs (AMD EPYC).", "r²SCAN relaxation of the glass in our DFT code, 6 runs (100 atoms): 185 to 759 s each on 16 vCPUs (AMD EPYC, Intel Xeon).", "levels of the glass in our DFT code, once with HSE06 and twice with dielectric-dependent PBE0, 6 runs (100 atoms): 222 to 476 s each on 16 vCPUs (AMD EPYC, Intel Xeon).", "melt and quench of the insulator on the channel with PET-MAD, 10 runs (219 atoms): 736 to 1,455 s each on 16 vCPUs (AMD EPYC, Intel Xeon).", "r²SCAN relaxation of the stack in our DFT code, 10 runs (219 atoms): 156 to 563 s each on 16 vCPUs (AMD EPYC, Intel Xeon)."]}